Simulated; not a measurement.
{"formula": "CrFe2Pt8", "space_group": "C2/m", "property": "electric field gradients and quadrupole couplings", "method": {"name": "r²SCAN", "program": "dft", "known_error": "These runs use the DFT code's usual PAW data, as the ground state did."}, "notes": ["The gradients are for atoms at rest. Vzz is the tensor's principal value of largest size. A coupling is the size of eQVzz/h, for the isotope's tabulated quadrupole moment Q (Stone, IAEA, INDC(NDS)-0833, 2021). A site's number counts its element's sites in the structure's order.", "Spin–orbit coupling is left out, which can move the gradients at and beside Pt. In our tests it moved some heavy elements' by next to nothing, and Bi's in Bi₂Se₃ by over half.", "The gradients are those of the magnetic state, whose order, uneven filling of the orbitals or slight distortion can give a site a gradient or an asymmetry that the structure's symmetry forbids. Where it makes a site's atoms differ, the largest is given. An NQR line leaves out the hyperfine field of that order, which would split it.", "The remaining notes are on the crystal's structure and ground state.", "r²SCAN puts the magnetic metals Cr, Fe and Co too low in energy beside many of their compounds, so one that has been made can seem unstable, most of all where that element is among its competing phases.", "r²SCAN can give a metal moments that are too large, or that the real one lacks, and can choose the wrong order."], "caution": "Some of these results are doubtful; see the notes after them.", "structure": {"cell": {"a": 13.923, "b": 3.92, "c": 6.194, "beta": 106.55}, "sites": [["Cr", "2a", 0, 0, 0], ["Fe", "4i", 0.2752, 0, 0.3524], ["Pt", "4i", 0.0982, 0, 0.4571], ["Pt", "4i", 0.1809, 0, 0.9176], ["Pt", "4i", 0.3572, 0, 0.7993], ["Pt", "4i", 0.4537, 0, 0.2696]], "relaxed_in": "r²SCAN", "starting_structure": "a calculated one from the Alexandria database"}, "values": {"sites": {"Cr": {"Vzz_1e21_V_per_m2": 1.05, "asymmetry": 0.26, "isotope": "53Cr", "quadrupole_coupling_size_MHz": 3.81, "highest_NQR_line_MHz": 1.93}, "Fe": {"Vzz_1e21_V_per_m2": -1.35, "asymmetry": 0.57}, "Pt1": {"Vzz_1e21_V_per_m2": 5.26, "asymmetry": 0.36, "Vzz_axis": "at 49° to its shortest bond (to Fe)"}, "Pt2": {"Vzz_1e21_V_per_m2": 1.74, "asymmetry": 0.34, "Vzz_axis": "at 65° to its shortest bond (to Fe)"}, "Pt3": {"Vzz_1e21_V_per_m2": 7.99, "asymmetry": 0.97}, "Pt4": {"Vzz_1e21_V_per_m2": -4.25, "asymmetry": 0.96, "Vzz_axis": "at 43° to its shortest bond (to Fe)"}}}, "ground_state": {"method": "r²SCAN", "program": "dft", "energy_above_hull_meV_per_atom": 47, "magnetic_order": "ferrimagnetic"}, "notes_on_the_results": {"notes": ["By Löwdin's projections in the DFT code, Pt1's d orbitals hold 9.03 electrons, and dxy + dx²−y² − (dxz + dyz)/2 − dz² is −0.04, with z along the axis of Vzz; Pt3's d orbitals hold 9.03 electrons, and dxy + dx²−y² − (dxz + dyz)/2 − dz² is −0.03, with z along the axis of Vzz; Pt4's d orbitals hold 9.02 electrons, and dxy + dx²−y² − (dxz + dyz)/2 − dz² is 0.00, with z along the axis of Vzz. These counts move charge from anions to cations, so they compare only between sites with like neighbours, and to about 0.03 electron. A positive imbalance makes Vzz more positive, but uneven p orbitals, which aren't counted, often outweigh it.", "The gradient at Pt1, Pt2, Pt3 and Pt4 is what is left of large parts that cancel.", "At Cr and Fe, a coarser mesh of k-points may change the gradient by up to a quarter, or by 0.04 × 10²¹ V/m² where it is small.", "We haven't compared a gradient at Pt1, Pt2, Pt3 and Pt4 with measurement, so the known error doesn't cover it.", "Where the asymmetry is near 1, Vzz's sign and axis say little."]}, "run_times": {"this_property": ["r²SCAN single point with electric field gradients (11 atoms, 1,280 k-points, spin-polarised): 92 s on 16 vCPUs (Intel Xeon).", "r²SCAN single point with electric field gradients on a coarser k-mesh as a check (11 atoms, 600 k-points, spin-polarised): 76 s on 16 vCPUs (Intel Xeon).", "r²SCAN single point (11 atoms, 600 k-points, spin-polarised): 53 s on 16 vCPUs (AMD EPYC).", "Together these used 59 vCPU-minutes."]}}